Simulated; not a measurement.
{"material": "amorphous HfO₂", "defect": "interstitial Au", "method": "These results are calculated by density functional theory, in the hybrid HSE06 unless a key names another functional. The film is modelled by 6 periodic cells, with no surface, which were chosen from 12 for a low energy and a wide gap. First the learned potential PET-MAD-S 1.6 quenched them from the melt at about 70 K/ps, with springs to keep hot anions from pairing. r²SCAN then aged each by keeping whichever of over 100 local disturbances lowered it, and r²SCAN+rVV10 relaxed it to zero stress. Plain r²SCAN then relaxed its atoms once more. Each site is a random hollow of a cell. The film only relaxes about the defect, and isn't melted or annealed with it, so an impurity that was there during growth may be bonded otherwise. The search can move the defect by a bond or more, and to another place at each charge. Our plane-wave PAW DFT code relaxed each charge at fixed volume and spin, first in r²SCAN (500 eV) from distorted starts and from the neighbouring charges' structures, and then in HSE06 (450 eV) from the best of those, at Γ. Spin–orbit coupling and zero-point motion are left out. Charged cells have Kumagai and Oba's correction, and vertical levels that of Gake et al., both in our own code, with the film's dielectric constants from perturbation theory in r²SCAN, at Γ in one to three of its cells.", "known_error": "In our tests, mostly on vacancies, H and main-group guests in oxides and nitrides, a site's thermodynamic level in HSE06 moved by 0.05 eV in VASP at the same structures (root mean square), by 0.2 in a cell four times as large, and by 0.2 with 60% more starts, which moved a mean of six sites by 0.1. Most hardly moved, and a few by 1 eV or more. Those starts moved HSE06's vertical levels by 0.4 eV, and formation energies in both HSE06 and r²SCAN by 0.2, apart from two sites in Si₃N₄. Where we compared them, HSE06's gaps of such cells lay from about 1.5 eV under measured ones (SiO₂ and AlN) to about 1 over (Nb₂O₅), so whether a level near an edge is in a real film's gap isn't settled.", "check_against_measurements": "In HSE06, eleven vertical levels in amorphous oxides were 0.9 eV from measured absorption, photoemission and detrapping energies (root mean square), which misses our bar of 0.6, though an absorption also has the attraction that these leave out. The error in a change was 1.2 eV, against 2.1 for predicting none. HSE06's thermodynamic levels in two silicate glasses failed against redox potentials in melts: under 80% of pairs were in order, and changes were worse than predicting none. A melt compensates each charge and these cells don't, and the errors follow the defect's charge, by about 1 eV for each unit.", "definitions": "A level is the Fermi level at which two relaxed charges are equal in energy, whatever barrier lies between them. A vertical level keeps the atoms of its first charge, and has no attraction between electron and hole. Each method's edges are its own highest filled and lowest empty levels of the same cell with nothing added. They can be tail states, and they and the film's own traps can lie on the miscoordinated atoms that a fast quench leaves. U is the level at which a charge gains an electron less that at which it loses one. It is given only at sites where every carrier is on or beside the defect, and the spin on the Au changes in both steps with no bond between anions made or broken, so its mean needn't be the difference of the mean levels. A carrier counts as spread if under about half of it lies in a sphere of 15 atoms' volume. So small a cell can't hold a shallow, hydrogen-like state. A state with no unpaired electron is spin-restricted. Each method has its own state of each charge, which is the lowest that it found, except that one with a spread carrier has to be 0.7 eV lower to count, and one with a carrier trapped elsewhere 0.5 eV. Charges that weren't tried can be lower, as the film itself can trap further carriers. A bond is any contact within 0.45 Å of the covalent radii's sum that no third atom bridges at over 80°. Formation energies have the Fermi level at the method's own valence edge, and exchange atoms with fcc Au. They leave out what the glass itself gained, where undoing the defect shows a gain. If the Au held all the change, its formal valence would be the charge. An atom's spin or share is that in its Voronoi cell.", "charges_tried": ["+3", "+2", "+1", "0", "−1"], "site": "1 of 6", "place_angstrom": [5.24, 0.7, 9.56], "the_host_cells_atoms_by_number_of_bonds_in_r2scan": {"Hf": {"6": 14, "7": 14, "8": 8}, "O": {"2": 1, "3": 41, "4": 29, "5": 1}}, "structure_before_relaxing_made_from_the_r2scan_host": {"lattice_angstrom": [[10.566, 0.143, -0.157], [0.142, 10.863, -0.103], [-0.16, -0.101, 11.085]], "positions_angstrom": {"Hf1": [2.83, 9.88, 4.2], "Hf2": [1.1, 7.46, 5.82], "Hf3": [1.39, 3.92, 6.67], "Hf4": [3.85, 0.9, 6.82], "Hf5": [7.63, 8.93, 0.02], "Hf6": [0.51, 0.97, 2.54], "Hf7": [5.43, 5.91, 0.82], "Hf8": [6.88, 2.79, 9.57], "Hf9": [0.2, 3.37, 9.79], "Hf10": [7.76, 5.95, 9.0], "Hf11": [4.7, 8.28, 9.58], "Hf12": [6.27, 1.46, 5.02], "Hf13": [2.4, 4.17, 1.29], "Hf14": [4.3, 10.54, 1.34], "Hf15": [9.91, 8.02, 3.05], "Hf16": [9.15, 10.54, 5.29], "Hf17": [3.37, 2.3, 9.87], "Hf18": [4.66, 7.24, 6.59], "Hf19": [7.89, 0.35, 2.36], "Hf20": [9.37, 0.56, 10.02], "Hf21": [6.86, 10.21, 8.13], "Hf22": [10.09, 8.23, 8.78], "Hf23": [8.76, 3.55, 6.16], "Hf24": [6.33, 8.5, 3.11], "Hf25": [0.06, 4.59, 3.46], "Hf26": [2.98, 2.38, 4.25], "Hf27": [1.3, 10.69, 7.79], "Hf28": [5.25, 2.62, 1.64], "Hf29": [8.43, 3.65, 1.19], "Hf30": [0.07, 6.25, 0.44], "Hf31": [7.87, 7.48, 5.91], "Hf32": [2.57, 5.91, 9.0], "Hf33": [5.49, 4.24, 6.86], "Hf34": [1.37, 9.25, 11.39], "Hf35": [6.95, 5.21, 3.91], "Hf36": [3.57, 5.76, 3.68], "O37": [3.37, 9.23, 10.92], "O38": [9.57, 8.49, 5.09], "O39": [4.22, 0.54, 4.81], "O40": [8.63, 4.25, 3.15], "O41": [2.27, 2.12, 6.36], "O42": [9.65, 5.28, 9.69], "O43": [1.65, 5.54, 2.61], "O44": [7.63, 1.1, 8.89], "O45": [7.4, 4.0, 7.93], "O46": [3.64, 5.94, 1.58], "O47": [0.39, 12.24, 8.94], "O48": [6.81, 3.52, 5.24], "O49": [5.11, 5.43, 5.17], "O50": [10.19, 3.73, 7.6], "O51": [8.99, 2.66, 10.37], "O52": [10.46, 3.65, 5.08], "O53": [4.62, 2.68, 5.79], "O54": [3.1, 7.26, 5.18], "O55": [4.35, 1.15, 11.2], "O56": [5.33, 8.9, 7.7], "O57": [0.48, 11.11, 0.58], "O58": [2.15, -0.59, 2.12], "O59": [1.9, 2.61, -0.04], "O60": [2.14, 3.74, 8.69], "O61": [1.23, 8.68, 4.12], "O62": [7.28, 10.46, 4.15], "O63": [7.04, 4.73, 10.56], "O64": [3.84, 1.41, 2.5], "O65": [6.16, 7.8, 1.01], "O66": [2.97, 0.69, 8.67], "O67": [1.38, 2.88, 2.81], "O68": [6.01, 9.84, 10.01], "O69": [10.43, 4.32, 0.96], "O70": [8.49, 10.78, 0.35], "O71": [8.93, 7.05, 7.67], "O72": [0.64, 8.7, 7.35], "O73": [0.51, 8.13, 1.46], "O74": [8.61, 9.6, 9.19], "O75": [5.5, 6.5, 3.01], "O76": [8.98, 7.48, 10.52], "O77": [10.68, 6.4, 4.44], "O78": [6.57, 1.85, 3.04], "O79": [4.28, 3.85, 0.23], "O80": [2.4, 4.37, 4.91], "O81": [1.57, 5.08, 10.73], "O82": [3.95, 5.31, 7.51], "O83": [3.97, 3.81, 2.96], "O84": [7.83, 7.12, 3.82], "O85": [8.25, 5.44, 5.61], "O86": [5.99, 8.08, 5.23], "O87": [9.84, 10.76, 3.3], "O88": [0.06, 11.17, 6.43], "O89": [6.11, -0.6, 1.78], "O90": [9.62, 6.34, 2.04], "O91": [6.39, 6.3, 7.3], "O92": [4.21, 6.37, 10.19], "O93": [3.28, 7.69, 8.19], "O94": [6.61, 7.43, 9.67], "O95": [6.91, 2.36, 0.45], "O96": [5.85, 0.65, 6.95], "O97": [9.22, 1.97, 2.02], "O98": [1.09, 7.4, 10.07], "O99": [8.2, 1.56, 5.74], "O100": [6.47, 4.42, 1.95], "O101": [8.0, 9.49, 6.66], "O102": [0.52, 9.84, 9.56], "O103": [8.29, 8.94, 2.13], "O104": [1.32, 5.94, 7.26], "O105": [1.69, 0.76, 4.18], "O106": [2.78, 10.13, 6.31], "O107": [4.37, 9.18, 3.05], "O108": [5.03, 2.86, 8.65], "Au109": [5.24, 0.7, 9.56]}}, "gap_in_hse06_ev": 5.63, "gap_in_r2scan_ev": 4.49, "levels": [{"charges": "+3/+2", "above_valence_edge_in_hse06_ev": 1.97, "below_conduction_edge_in_hse06_ev": 3.66, "above_valence_edge_in_r2scan_ev": 1.25}, {"charges": "+2/+1", "above_valence_edge_in_hse06_ev": 1.28, "below_conduction_edge_in_hse06_ev": 4.36, "above_valence_edge_in_r2scan_ev": 0.53}, {"charges": "+1/0", "above_valence_edge_in_hse06_ev": 3.79, "below_conduction_edge_in_hse06_ev": 1.84, "above_valence_edge_in_r2scan_ev": 2.92}, {"charges": "0/−1", "above_valence_edge_in_hse06_ev": 2.97, "below_conduction_edge_in_hse06_ev": 2.66, "above_valence_edge_in_r2scan_ev": 2.13}, {"charges": "+3/+1", "above_valence_edge_in_hse06_ev": 1.62, "below_conduction_edge_in_hse06_ev": 4.01, "above_valence_edge_in_r2scan_ev": 0.89}, {"charges": "+1/−1", "above_valence_edge_in_hse06_ev": 3.38, "below_conduction_edge_in_hse06_ev": 2.25, "above_valence_edge_in_r2scan_ev": 2.52}], "vertical_levels": [{"from_charge": "+3", "to_charge": "+2", "above_valence_edge_in_hse06_ev": 3.35, "below_conduction_edge_in_hse06_ev": 2.28}, {"from_charge": "+2", "to_charge": "+3", "above_valence_edge_in_hse06_ev": 0.68, "below_conduction_edge_in_hse06_ev": 4.95}, {"from_charge": "+2", "to_charge": "+1", "above_valence_edge_in_hse06_ev": 3.47, "below_conduction_edge_in_hse06_ev": 2.17}, {"from_charge": "+1", "to_charge": "+2", "above_valence_edge_in_hse06_ev": 0.07, "below_conduction_edge_in_hse06_ev": 5.56}, {"from_charge": "+1", "to_charge": "0", "above_valence_edge_in_hse06_ev": 5.49, "below_conduction_edge_in_hse06_ev": 0.15}, {"from_charge": "0", "to_charge": "+1", "above_valence_edge_in_hse06_ev": 2.06, "below_conduction_edge_in_hse06_ev": 3.58}, {"from_charge": "0", "to_charge": "−1", "above_valence_edge_in_hse06_ev": 3.99, "below_conduction_edge_in_hse06_ev": 1.64}, {"from_charge": "−1", "to_charge": "0", "above_valence_edge_in_hse06_ev": 1.96, "below_conduction_edge_in_hse06_ev": 3.68}], "u_by_charge_in_hse06_ev": {"+2": -0.7, "+1": 2.51, "0": -0.82}, "states_in_hse06": [{"charge": "+3", "unpaired_electrons": 0, "carriers": "on or beside the defect", "lowest_of_the_charges_tried_at_fermi_levels": "below 1.62 eV", "formation_energy_in_r2scan_ev": 0.05, "correction_included_in_hse06_ev": 1.88, "bonds_of_the_added_Au": "O at 1.91, O at 1.93, O at 1.95, O at 1.97 Å", "unpaired_electrons_tried_in_either_method": [0, 2], "starts": {"HSE06": 1, "r²SCAN": 16}, "largest_force_ev_per_angstrom": 0.042, "relaxed_positions_of_atoms_that_moved_over_0.15_angstrom": {"Hf5": [7.72, 8.74, 0.06], "Hf8": [7.0, 2.91, 9.42], "Hf14": [4.19, 10.48, 1.54], "Hf17": [3.34, 2.43, 9.8], "Hf28": [5.17, 2.72, 1.79], "O57": [0.25, 10.92, 0.64], "O70": [8.24, 10.88, 0.25], "O89": [6.03, -0.66, 1.94], "O95": [6.75, 2.53, 0.39], "Au109": [6.16, 0.62, 10.94]}}, {"charge": "+2", "unpaired_electrons": 1, "carriers": "on or beside the defect", "formation_energy_in_r2scan_ev": 1.3, "correction_included_in_hse06_ev": 1.07, "bonds_of_the_added_Au": "O at 1.96, O at 1.99, O at 2.11, O at 2.21 Å", "atoms_with_most_spin": [{"atom": "Au109", "spin": 0.48}, {"atom": "O55", "spin": 0.17, "from_the_added_atom_angstrom": 2.1, "bonds": "Hf at 2.09, Au at 2.11, Hf at 2.17, Hf at 2.27 Å"}, {"atom": "O70", "spin": 0.13, "from_the_added_atom_angstrom": 2.2, "bonds": "Hf at 2.07, Hf at 2.13, Hf at 2.16, Au at 2.21 Å"}], "other_minima": [{"uncorrected_energy_over_this_in_hse06_ev": 0.28, "unpaired_electrons": 1}], "unpaired_electrons_tried_in_either_method": [1], "starts": {"HSE06": 2, "r²SCAN": 13}, "largest_force_ev_per_angstrom": 0.008, "relaxed_positions_of_atoms_that_moved_over_0.15_angstrom": {"Hf5": [7.71, 8.75, 0.06], "Hf8": [7.01, 2.89, 9.43], "Hf14": [4.21, 10.5, 1.52], "Hf28": [5.17, 2.7, 1.76], "O44": [7.74, 1.11, 8.76], "O55": [4.17, 1.17, 11.3], "O68": [6.09, 9.7, 9.99], "O95": [6.76, 2.58, 0.37], "Au109": [6.16, 0.64, 10.83]}}, {"charge": "+1", "unpaired_electrons": 0, "carriers": "on or beside the defect", "lowest_of_the_charges_tried_at_fermi_levels": "above 1.62 eV and below 3.38 eV", "formation_energy_in_r2scan_ev": 1.83, "correction_included_in_hse06_ev": 0.42, "bonds_of_the_added_Au": "O at 1.99, O at 2.00, O at 2.31 Å", "other_minima": [{"uncorrected_energy_over_this_in_hse06_ev": 0.33, "unpaired_electrons": 0}], "unpaired_electrons_tried_in_either_method": [0, 2], "starts": {"HSE06": 2, "r²SCAN": 15}, "largest_force_ev_per_angstrom": 0.03, "relaxed_positions_of_atoms_that_moved_over_0.15_angstrom": {"Hf11": [4.82, 8.08, 9.62], "Hf17": [3.33, 2.57, 9.92], "O55": [4.18, 1.25, 11.35], "O56": [5.59, 8.64, 7.74], "O64": [3.9, 1.41, 2.64], "O66": [2.81, 0.94, 8.67], "O76": [9.14, 7.62, 10.61], "O94": [6.73, 7.3, 9.75], "Au109": [4.36, -0.05, 9.44]}}, {"charge": "0", "unpaired_electrons": 1, "carriers": "on or beside the defect", "formation_energy_in_r2scan_ev": 4.76, "bonds_of_the_added_Au": "O at 2.07, O at 2.13, Hf at 2.69, Hf at 2.83 Å", "atoms_with_most_spin": [{"atom": "Au109", "spin": 0.3}], "other_minima": [{"uncorrected_energy_over_this_in_hse06_ev": 0.09, "unpaired_electrons": 1}], "unpaired_electrons_tried_in_either_method": [1], "starts": {"HSE06": 2, "r²SCAN": 18}, "largest_force_ev_per_angstrom": 0.014, "relaxed_positions_of_atoms_that_moved_over_0.15_angstrom": {"Hf1": [2.85, 9.92, 4.36], "Hf4": [3.92, 0.98, 6.94], "Hf5": [7.74, 8.78, 0.12], "Hf10": [7.76, 5.81, 8.93], "Hf14": [4.27, 10.51, 1.54], "Hf17": [3.28, 2.51, 9.85], "O39": [4.22, 0.46, 5.0], "O44": [7.76, 1.09, 8.81], "O55": [3.91, 1.26, 11.51], "O56": [5.47, 8.78, 7.75], "O64": [4.04, 1.37, 2.8], "O66": [2.79, 0.9, 8.69], "O68": [6.25, 9.59, 9.99], "O74": [8.73, 9.62, 9.06], "O76": [9.17, 7.62, 10.59], "O94": [6.68, 7.21, 9.8], "O106": [2.81, 10.19, 6.46], "O108": [4.95, 3.04, 8.52], "Au109": [5.06, 0.5, 9.88]}}, {"charge": "−1", "unpaired_electrons": 0, "carriers": "on or beside the defect", "lowest_of_the_charges_tried_at_fermi_levels": "above 3.38 eV", "formation_energy_in_r2scan_ev": 6.88, "correction_included_in_hse06_ev": -0.25, "bonds_of_the_added_Au": "O at 2.14, O at 2.27, Hf at 2.60, Hf at 2.69, Hf at 2.74, Hf at 3.07 Å", "other_minima": [{"uncorrected_energy_over_this_in_hse06_ev": 0.26, "unpaired_electrons": 0}], "unpaired_electrons_tried_in_either_method": [0], "starts": {"HSE06": 2, "r²SCAN": 13}, "largest_force_ev_per_angstrom": 0.043, "relaxed_positions_of_atoms_that_moved_over_0.15_angstrom": {"Hf1": [2.89, 9.89, 4.41], "Hf4": [3.96, 0.96, 7.01], "Hf5": [7.74, 8.77, 0.12], "Hf8": [6.77, 2.65, 9.51], "Hf10": [7.75, 5.78, 8.93], "Hf11": [4.79, 8.17, 9.63], "Hf14": [4.29, 10.52, 1.57], "Hf17": [3.32, 2.5, 9.83], "O37": [3.5, 9.22, 11.01], "O39": [4.27, 0.32, 5.12], "O44": [7.8, 1.11, 8.79], "O55": [3.86, 1.28, 11.65], "O56": [5.48, 8.79, 7.76], "O63": [7.05, 4.57, 10.52], "O64": [4.25, 1.34, 2.99], "O66": [2.67, 0.96, 8.67], "O68": [6.23, 9.57, 10.03], "O73": [0.67, 8.11, 1.52], "O76": [9.19, 7.62, 10.62], "O78": [6.77, 1.91, 2.98], "O94": [6.68, 7.18, 9.8], "O96": [6.0, 0.72, 6.87], "O99": [8.19, 1.56, 5.54], "O106": [2.78, 10.18, 6.51], "O108": [4.92, 3.18, 8.52], "Au109": [5.04, 0.55, 9.85]}}]}